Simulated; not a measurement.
{"property": "binding energies and charge levels of a defect pair", "host": "4H-SiC", "formula": "SiC", "space_group": "P6_3mc", "defect": "P on a site of Si next to Sc on a site of Si", "symbol": "P_Si–Sc_Si", "method": "The defects' values and the gaps are calculated by DFT, and not measured. The main ones are the hybrid HSE06's, with r²SCAN's beside them where those were obtained. The program is the DFT code, a plane-wave PAW code, at 420 eV, with one mean-value k-point in each supercell. In every functional the cell is held at r²SCAN's lattice, and the host's sites and the distances between them are r²SCAN's. At each charge r²SCAN relaxed many starts in the small cell (sites, bonds made or broken, spins and random moves), and the best of those in the main cell. HSE06 then relaxed the best few at the charges that might be stable, with further starts where a carrier might settle on one atom. In the main cell the lowest states' energies add r²SCAN's change from that k-point to a 2×2×2 mesh. Charged cells have Kumagai and Oba's correction (Phys. Rev. B 89, 195205), by our own code, with the static permittivity. Band edges are the perfect crystal's in the same functional, a hybrid's from a coarse mesh plus r²SCAN's change to a fine one, and they aren't shifted to the measured gap. As a check of the size, r²SCAN's lowest structures were relaxed again in the large cell. There is no spin–orbit coupling, dispersion term or vibrational energy. Each run's spin is collinear and fixed. Open shells with no net spin were tried only on dangling bonds in a covalent crystal, or where some moments had turned over by themselves. Holes on separate anions were mostly tried only with parallel spins, so their net spin is undecided.", "known_error": "Against 60 measured levels of pairs, most of them in Si and none a deep one in an oxide, this method's HSE06 missed by 0.09 eV on average and by at most 0.42, so close levels or spins may be in the wrong order, and 14 of the 60 came out metastable or at or beyond a band's edge. Against 18 measured binding energies HSE06 missed by 0.21 eV on average and by at most 0.74, nearly always binding too strongly. Other functionals' values weren't checked against measurements. Levels in wide-gap oxides and nitrides are probably less sure, since they move with the share of exact exchange. The large cell moved about 95% of r²SCAN's levels and bindings by 0.09 eV or less, though it tends to move a layered host's further. Searching 61 defects again, with three times the random moves, found a lower state in HSE06 for 5 of them, by 0.2 to 0.5 eV, and at 7 of 183 stable charges.", "definitions": "The two parts are nearest neighbours of their kinds of site, and an interstitial lies beside its partner or on an atom beside it. A binding energy is the separate parts' energy less the pair's, so it's positive where they attract. At a fixed charge the parts share it in the cheapest way that their counted states allow, which may leave a hole (h⁺) or an electron (e⁻) to the crystal. At a given Fermi level each has its own stable charge, and electrons come and go at that level. A neutral defect is the lowest of its neutral state and its charged ones with their carriers given to the crystal, at the band's edge or self-trapped. Each charge has the lowest sites, shape and spin that were found for it, so a level may join states on unlike sites. Levels are thermodynamic. Stable charges, structures and unlabelled values are HSE06's. A level at or just beyond an edge is of a localised state, and may lie inside the real gap, above all where HSE06's is too narrow. Another functional's values are for the same charges, from its own valence band, and may lie outside its own gap. They're left out where no such state was obtained in it, or its lowest isn't counted. A state isn't counted if a carrier has over 30% of its weight spread on the far half of the atoms, so shallow, hydrogen-like levels are missing, and such a donor or acceptor shows as charged across the gap. Nor is one in which the host breaks down at an extreme charge, by joining its anions with more holes than the parts bring or by further atoms leaving their sites, though most that have a milder charge's shape do count, as do most pairs with v_O at +2. Such states weren't searched in full. A state's energy is its cell's less the perfect cell's, with its electrons exchanged at the valence band's top and no reservoir for its atoms. Its nearest atoms are in Å from its middle. An atom's moment is the spin in its share of the cell, which can be a neighbour's dangling bond's. A small v is a vacancy.", "notes_with_values_in_HSE06_unless_they_name_another_method": ["Some of these results are doubtful; see the notes after them."], "band_gap_eV": {"HSE06": 3.14, "r2SCAN": 2.6}, "binding_energies": {"at_fixed_charge": [{"reaction": "P_Si(+1) + Sc_Si(0) → P_Si–Sc_Si(+1)", "binding_eV": {"HSE06": 0.21, "r2SCAN": 0.2, "r2SCAN_in_the_large_cell": 0.21}}, {"reaction": "P_Si(+1) + Sc_Si(-1) → P_Si–Sc_Si(0)", "binding_eV": {"HSE06": 0.52, "r2SCAN": 0.51, "r2SCAN_in_the_large_cell": 0.5}}], "by_fermi_level_in_HSE06": [{"fermi_level": "the valence band's top", "reaction": "P_Si(+1) + Sc_Si(0) → P_Si–Sc_Si(+1)", "binding_eV": {"HSE06": 0.21}}, {"fermi_level": "mid-gap", "reaction": "P_Si(+1) + Sc_Si(-1) → P_Si–Sc_Si(0)", "binding_eV": {"HSE06": 0.52}}, {"fermi_level": "the conduction band's bottom", "reaction": "P_Si(+1) + Sc_Si(-1) → P_Si–Sc_Si(0)", "binding_eV": {"HSE06": 0.52}}], "between_neutral_defects_in_HSE06": {"binding_eV": {"HSE06": 3.19}, "with_their_carriers_in_the_crystal": ["P_Si(+1)"]}}, "stable_charges_in_HSE06": [1, 0], "charge_transition_levels": [{"transition": "(+1/0)", "above_valence_band_eV": {"HSE06": 0.17, "r2SCAN": -0.08, "r2SCAN_in_the_large_cell": -0.09}, "below_conduction_band_in_HSE06_eV": 2.97}], "parts_alone": {"P_Si": {"stable_charges_in_HSE06": [1], "charge_transition_levels": []}, "Sc_Si": {"stable_charges_in_HSE06": [0, -1], "charge_transition_levels": [{"transition": "(0/-1)", "above_valence_band_eV": {"HSE06": 0.47, "r2SCAN": 0.23, "r2SCAN_in_the_large_cell": 0.2}, "below_conduction_band_in_HSE06_eV": 2.67}], "levels_at_or_just_beyond_an_edge_in_HSE06": [{"transition": "(+1/0)", "above_valence_band_eV": {"HSE06": -0.04, "r2SCAN": -0.22}, "below_conduction_band_in_HSE06_eV": 3.18}]}}, "states": [{"method": "HSE06, with r²SCAN's change to the finer mesh in its energy", "charge": 2, "stable_for_fermi_levels_eV": null, "net_spin_μB": 0, "structure": "One P lies on a 4-fold site of Si, with 4 C at 1.76 to 1.83 Å. One Sc lies on a 4-fold site of Si, with 5 C at 2.12 to 2.87 Å. Those two atoms are 3.21 Å apart.", "energy_eV": {"HSE06": -1616.769}, "of_which_Kumagai_Oba_correction_eV": 0.721}, {"method": "HSE06, with r²SCAN's change to the finer mesh in its energy", "charge": 1, "stable_for_fermi_levels_eV": [0.0, 0.17], "net_spin_μB": 1, "structure": "One Sc lies on a 4-fold site of Si, with 5 C at 2.09 to 2.93 Å. One P lies on a 4-fold site of Si, with 4 C at 1.75 to 1.83 Å. Those two atoms are 3.19 Å apart. Its largest moments, in μB, are 0.54 on C and 0.10 on Sc.", "energy_eV": {"HSE06": -1617.426}, "of_which_Kumagai_Oba_correction_eV": 0.225, "nearest_atoms": ["Sc -0.79 -1.39 -0.07", "P 0.79 1.39 0.07", "C 0.93 -0.23 -0.59", "C 2.26 2.27 -0.52", "C 0.76 1.37 1.89", "C -0.72 2.22 -0.53", "C -2.50 -0.32 -0.61", "C -0.79 -1.31 2.07", "C -0.79 -3.45 -0.66"], "next_state_found": {"method": "HSE06, with r²SCAN's change to the finer mesh in its energy", "higher_by_eV": {"HSE06": 0.08}, "net_spin_μB": 1, "structure": "One P lies on a 4-fold site of Si, with 4 C at 1.77 to 1.84 Å. One Sc lies on a 4-fold site of Si, with 4 C at 2.09 to 2.18 Å. Those two atoms are 3.25 Å apart. Its largest moments, in μB, are 0.56 on C and 0.10 on Sc."}}, {"method": "HSE06, with r²SCAN's change to the finer mesh in its energy", "charge": 0, "stable_for_fermi_levels_eV": [0.17, 3.14], "net_spin_μB": 0, "structure": "One P lies on a 4-fold site of Si, with 4 C at 1.74 to 1.83 Å. One Sc lies on a 4-fold site of Si, with 4 C at 2.10 to 2.14 Å. Those two atoms are 3.13 Å apart.", "energy_eV": {"HSE06": -1617.257}, "of_which_Kumagai_Oba_correction_eV": 0, "nearest_atoms": ["P -0.78 -1.36 0.04", "Sc 0.78 1.36 -0.04", "C 0.69 -0.69 -0.63", "C -0.81 -3.08 -0.54", "C -2.26 -0.46 -0.55", "C -0.78 -1.32 1.87", "C -0.97 2.36 -0.64", "C 2.51 2.37 -0.65", "C 0.76 1.36 2.10"], "next_state_found": {"method": "HSE06, with r²SCAN's change to the finer mesh in its energy", "higher_by_eV": {"HSE06": 0.04}, "net_spin_μB": 0, "structure": "One P lies on a 4-fold site of Si, with 4 C at 1.75 to 1.85 Å. One Sc lies on a 4-fold site of Si, with 4 C at 2.10 to 2.14 Å. Those two atoms are 3.07 Å apart."}}], "search": {"charges_tried": [-2, -1, 0, 1, 2, 3, 4], "r2SCAN_relaxations_in_the_small_cell": 357, "r2SCAN_relaxations_in_the_main_cell": 22, "HSE06_relaxations": 8}, "host_crystal": {"lattice": "relaxed in r²SCAN", "primitive_cell_Å": ["3.0775 0.0000 0.0000", "-1.5388 2.6652 0.0000", "0.0000 0.0000 10.0765"], "atoms_Å": ["Si 0.0000 0.0000 10.0762", "Si 0.0000 0.0000 5.0380", "Si 0.0000 1.7768 2.5194", "Si 1.5388 0.8884 7.5577", "C 0.0000 0.0000 1.8885", "C 0.0000 0.0000 6.9268", "C 0.0000 1.7768 4.4143", "C 1.5388 0.8884 9.4526"], "static_permittivity_in_r2SCAN_xx_yy_zz": [9.7, 9.7, 10.4], "supercells": {"small": {"atoms": 96, "nearest_image_Å": 10.7}, "main": {"atoms": 160, "nearest_image_Å": 12.3, "matrix": [[0, 4, 0], [2, -1, -1], [-5, -2, 0]], "k_point": [0.188, 0.145, 0.25]}, "large": {"atoms": 320, "nearest_image_Å": 15.9}}}, "notes_on_the_results": {"notes_with_values_in_HSE06_unless_they_name_another_method": ["Sc_Si(+1) has another spin within 0.1 eV, so its spin is undecided."]}, "run_times": ["search of many r²SCAN relaxations, four at a time, in the small cell, 11 runs (96 atoms): 412 to 1,241 s each on 16 vCPUs (AMD EPYC, Intel Xeon).", "r²SCAN relaxation, in the main cell, 23 runs: 28 to 121 s each on 8 vCPUs (AMD EPYC, Intel Xeon).", "HSE06 band edges, in the primitive cell (8 atoms): 8 s on 32 vCPUs (AMD EPYC).", "r²SCAN band edges, in the primitive cell, 2 runs (8 atoms): 6 to 10 s each on 32 vCPUs (AMD EPYC).", "HSE06 relaxation, in the main cell, 9 runs: 5 to 10 s each on one H100.", "r²SCAN single point, in the main cell on 2×2×2 k-points, 18 runs: 32 to 88 s each on 16 vCPUs (AMD EPYC, Intel Xeon).", "r²SCAN single point, in the main cell, 8 runs: 24 to 73 s each on 8 vCPUs (AMD EPYC, Intel Xeon).", "r²SCAN relaxation, in the large cell: 31 s on 32 vCPUs (AMD EPYC).", "r²SCAN relaxation, in the large cell, 2 runs: 5 to 7 s each on one H100."]}